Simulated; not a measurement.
{"material": "amorphous Y₂O₃ on GaSb", "family": "amorphous insulators on silicon, germanium and other cubic channels", "design": {"channel": "GaSb", "host": "Y", "guest": "Y", "share": 0.4, "nitrogen": 0}, "what": "one periodic stack of amorphous Y₂O₃ and GaSb(001), with two interfaces", "formula": "Ga48Y60O102Sb40", "method": "A stack is periodic, with two abrupt interfaces on GaSb(001), and has no native oxide, interlayer, hydrogen or fixed charge. Both of the channel's faces end in Ga. The insulator has just enough extra anions to take the electrons of the faces' cut bonds. The insulator was melted and quenched between the faces by the learned potential PET-MAD, with every mass set to 25 u, under restraints that keep the channel whole, its back bonds free of anions, the anions apart and the film unpolarised. Then r²SCAN relaxed it for up to about eight steps at one k-point, with the channel's inner planes held, and lined up the two sides by the potentials at their atoms. The insulator's edges are medians over 6 cells of the glass alone, which PET-MAD quenched and r²SCAN relaxed. They are from PBE0 with 1/ε∞ of exact exchange, in one snapshot of PET-MAD's zero-point and 300 K vibrations. The channel's edges are HSE06's at r²SCAN's lattice, with the valence edge raised as spin–orbit coupling raises r²SCAN's. The code is our DFT code, but for the channel's lattice and spin–orbit shift and the glass's ε∞, which are VASP's.", "check_against_measurements": {"summary": "This method failed its check, against internal photoemission from one group on 12 channels and photoemission from seven groups on silicon. Between channels, a change in the insulator's conduction edge over the channel's valence edge was 0.68 eV off (root mean square), where 0.5 was allowed and predicting no change gives 0.70. A change of insulator was 0.69 eV off for electrons, against 0.64, and 0.87 for holes, against 0.92. Without silica, both were about twice as far off as predicting no change. Against internal photoemission, the conduction edges of insulators other than silica lay 0.5 eV too low on silicon, on average, and 0.5 eV too high on germanium. Barriers for holes were 0.7 eV too high on average, and Al₂O₃'s and HfO₂'s on silicon 0.9 to 2.3 eV too high. Nine of the alloy channels weren't compared, SiGe among them. The channel's gap, which the barrier for electrons subtracts, is unchecked, as are the density, the permittivity and the bonds.", "properties": {}}, "caveats": ["The potential feels no long-range field, and it sets where the ions near the interface end up, and so the interface's dipole. Melting eight pairs again in r²SCAN moved their mean barriers by up to 0.7 eV, and the standard errors leave that out.", "A stack has a gap if r²SCAN gives it over 0.3 eV at its one k-point. The others are averaged in, and the mean is unsound if they are the majority.", "By our own rule, a cell is partly crystallised if its cations' strongest Bragg peak is over half a perfect crystal's. Glassy ones have 0.15 to 0.4 of it, and some lie between.", "The hybrid's gaps of these glasses can miss those of real films by about 2 eV either way. Silica's is 9.9 eV against a measured 8.9 (Afanas'ev and Stesmans, 2000)."], "this_stack": {"electron_barrier_ev": 1.719, "hole_barrier_ev": 3.228, "r2scan_gap_at_one_k_point_ev": 1.132}, "mean_of_all_stacks": {"electron_barrier_ev": 1.888, "hole_barrier_ev": 3.059, "percent_with_a_gap": 90.0}, "partly_crystallised": false, "strongest_bragg_peak_of_the_cations": 0.401, "mean_atom_of_the_channel_faces": {"bonds_to_insulator_anions": 2.062, "bonds_to_insulator_cations": 0.0, "bonds_along_the_face": 0.0, "share_with_under_four_bonds": 0.0}, "largest_force_left_ev_angstrom": 0.072, "quench_ps": 13.8, "structure_from_learned_potential": {"lattice_angstrom": [[12.272, 0.0, 0.0], [0.0, 12.272, 0.0], [0.0, 0.0, 34.011]], "sites_fractional": [["Ga", 0.975, 0.9898, 0.4464], ["Ga", 0.2753, 0.2671, 0.4565], ["Ga", 0.0213, 0.5448, 0.4546], ["Ga", 0.2254, 0.7233, 0.4662], ["Ga", 0.5331, 0.0458, 0.4589], ["Ga", 0.7186, 0.2494, 0.4522], ["Ga", 0.4621, 0.4874, 0.4546], ["Ga", 0.7727, 0.7864, 0.4431], ["Sb", 0.1275, 0.3832, 0.4129], ["Sb", 0.3767, 0.1247, 0.4102], ["Sb", 0.1297, 0.872, 0.4113], ["Sb", 0.3607, 0.632, 0.4111], ["Sb", 0.6145, 0.3872, 0.4057], ["Sb", 0.8653, 0.1379, 0.4076], ["Sb", 0.6216, 0.8957, 0.4067], ["Sb", 0.8788, 0.632, 0.4041], ["Ga", 0.0035, 0.2572, 0.3636], ["Ga", 0.2499, 0.9982, 0.3636], ["Ga", 0.0071, 0.7567, 0.3612], ["Ga", 0.249, 0.5003, 0.3626], ["Ga", 0.4989, 0.2501, 0.3621], ["Ga", 0.7518, 0.0058, 0.3601], ["Ga", 0.4993, 0.7535, 0.3639], ["Ga", 0.7507, 0.5019, 0.3612], ["Sb", 0.125, 0.125, 0.3157], ["Sb", 0.375, 0.375, 0.3157], ["Sb", 0.125, 0.625, 0.3157], ["Sb", 0.375, 0.875, 0.3157], ["Sb", 0.625, 0.125, 0.3157], ["Sb", 0.875, 0.375, 0.3157], ["Sb", 0.625, 0.625, 0.3157], ["Sb", 0.875, 0.875, 0.3157], ["Ga", 0.0, 0.0, 0.2706], ["Ga", 0.25, 0.25, 0.2706], ["Ga", 0.0, 0.5, 0.2706], ["Ga", 0.25, 0.75, 0.2706], ["Ga", 0.5, 0.0, 0.2706], ["Ga", 0.75, 0.25, 0.2706], ["Ga", 0.5, 0.5, 0.2706], ["Ga", 0.75, 0.75, 0.2706], ["Sb", 0.125, 0.375, 0.2255], ["Sb", 0.375, 0.125, 0.2255], ["Sb", 0.125, 0.875, 0.2255], ["Sb", 0.375, 0.625, 0.2255], ["Sb", 0.625, 0.375, 0.2255], ["Sb", 0.875, 0.125, 0.2255], ["Sb", 0.625, 0.875, 0.2255], ["Sb", 0.875, 0.625, 0.2255], ["Ga", 0.0, 0.25, 0.1804], ["Ga", 0.25, 0.0, 0.1804], ["Ga", 0.0, 0.75, 0.1804], ["Ga", 0.25, 0.5, 0.1804], ["Ga", 0.5, 0.25, 0.1804], ["Ga", 0.75, 0.0, 0.1804], ["Ga", 0.5, 0.75, 0.1804], ["Ga", 0.75, 0.5, 0.1804], ["Sb", 0.125, 0.125, 0.1353], ["Sb", 0.375, 0.375, 0.1353], ["Sb", 0.125, 0.625, 0.1353], ["Sb", 0.375, 0.875, 0.1353], ["Sb", 0.625, 0.125, 0.1353], ["Sb", 0.875, 0.375, 0.1353], ["Sb", 0.625, 0.625, 0.1353], ["Sb", 0.875, 0.875, 0.1353], ["Ga", 0.9999, 0.0005, 0.0896], ["Ga", 0.2567, 0.2441, 0.0886], ["Ga", 0.0083, 0.491, 0.0889], ["Ga", 0.2568, 0.7466, 0.089], ["Ga", 0.4937, 0.0068, 0.0877], ["Ga", 0.748, 0.2519, 0.0875], ["Ga", 0.4978, 0.5021, 0.0871], ["Ga", 0.7499, 0.7511, 0.0923], ["Sb", 0.1413, 0.3721, 0.0402], ["Sb", 0.3859, 0.1394, 0.0386], ["Sb", 0.1378, 0.8819, 0.0475], ["Sb", 0.3768, 0.6278, 0.0371], ["Sb", 0.6269, 0.384, 0.0397], ["Sb", 0.8758, 0.1244, 0.0413], ["Sb", 0.6342, 0.8787, 0.0457], ["Sb", 0.8744, 0.6227, 0.0499], ["Ga", 0.0303, 0.2229, 0.9993], ["Ga", 0.231, 0.0276, 0.9989], ["Ga", 0.9978, 0.757, 0.0125], ["Ga", 0.2827, 0.4731, 0.9875], ["Ga", 0.5102, 0.3037, 0.9789], ["Ga", 0.7888, 0.9612, 0.9976], ["Ga", 0.5315, 0.746, 0.9978], ["Ga", 0.7349, 0.5478, 0.998], ["O", 0.3389, 0.445, 0.6614], ["Y", 0.4573, 0.0097, 0.9402], ["O", 0.9148, 0.8995, 0.6254], ["O", 0.2256, 0.3142, 0.7241], ["Y", 0.0359, 0.0748, 0.8279], ["Y", 0.2635, 0.8858, 0.7899], ["O", 0.8019, 0.5094, 0.9514], ["O", 0.79, 0.4171, 0.6514], ["Y", 0.7803, 0.9867, 0.7804], ["Y", 0.2519, 0.0741, 0.6272], ["O", 0.5439, 0.5127, 0.5005], ["O", 0.5216, 0.8394, 0.9547], ["O", 0.776, 0.5809, 0.8177], ["O", 0.5564, 0.804, 0.8598], ["Y", 0.4234, 0.3269, 0.6162], ["O", 0.901, 0.7005, 0.5438], ["O", 0.3875, 0.0061, 0.8817], ["Y", 0.8748, 0.2739, 0.6963], ["O", 0.5013, 0.4008, 0.8756], ["O", 0.7937, 0.9158, 0.557], ["O", 0.0055, 0.5854, 0.8812], ["O", 0.8848, 0.8731, 0.4625], ["Y", 0.0687, 0.7999, 0.6272], ["Y", 0.6541, 0.831, 0.9121], ["Y", 0.1465, 0.0594, 0.5357], ["O", 0.0293, 0.7106, 0.9623], ["Y", 0.9743, 0.7969, 0.8412], ["O", 0.5934, 0.1803, 0.4721], ["Y", 0.4726, 0.6474, 0.7459], ["O", 0.5346, 0.617, 0.8067], ["O", 0.4828, 0.1858, 0.946], ["Y", 0.9426, 0.8693, 0.5245], ["O", 0.3692, 0.0357, 0.7958], ["Y", 0.3187, 0.1692, 0.8352], ["Y", 0.0863, 0.3018, 0.7631], ["O", 0.9092, 0.8713, 0.9952], ["Y", 0.2929, 0.1306, 0.7366], ["O", 0.1839, 0.6443, 0.6675], ["O", 0.7004, 0.1485, 0.6159], ["O", 0.1895, 0.7559, 0.753], ["O", 0.3905, 0.2817, 0.787], ["O", 0.0304, 0.4001, 0.664], ["O", 0.0997, 0.8801, 0.5567], ["Y", 0.053, 0.4178, 0.8618], ["O", 0.7099, 0.9308, 0.8367], ["Y", 0.2958, 0.5892, 0.62], ["O", 0.8185, 0.461, 0.5623], ["O", 0.5436, 0.911, 0.586], ["O", 0.7093, 0.7407, 0.4888], ["O", 0.8904, 0.6728, 0.718], ["O", 0.6035, 0.0295, 0.7744], ["O", 0.172, 0.1643, 0.7913], ["O", 0.209, 0.5159, 0.846], ["Y", 0.0388, 0.5857, 0.5523], ["O", 0.8301, 0.7653, 0.8907], ["O", 0.4038, 0.6021, 0.9007], ["Y", 0.827, 0.5818, 0.8913], ["O", 0.6625, 0.683, 0.5639], ["O", 0.9337, 0.5081, 0.4969], ["Y", 0.3229, 0.4424, 0.8909], ["Y", 0.7716, 0.5929, 0.5196], ["O", 0.8733, 0.9378, 0.7248], ["O", 0.5428, 0.4809, 0.7342], ["O", 0.0755, 0.8638, 0.6905], ["O", 0.2257, 0.2947, 0.8814], ["O", 0.6758, 0.3223, 0.8079], ["O", 0.3037, 0.0083, 0.5633], ["Y", 0.2591, 0.3416, 0.545], ["Y", 0.4961, 0.9157, 0.7377], ["O", 0.4207, 0.6984, 0.599], ["O", 0.2418, 0.879, 0.6313], ["Y", 0.7847, 0.0396, 0.8803], ["O", 0.17, 0.6712, 0.5829], ["O", 0.4078, 0.4124, 0.9619], ["O", 0.604, 0.0089, 0.9001], ["O", 0.7429, 0.3191, 0.4999], ["Y", 0.9121, 0.5373, 0.6697], ["Y", 0.2546, 0.8071, 0.6937], ["O", 0.0199, 0.6704, 0.7971], ["O", 0.8641, 0.408, 0.8807], ["O", 0.5329, 0.9863, 0.5081], ["Y", 0.8148, 0.3349, 0.9353], ["O", 0.3792, 0.3696, 0.4795], ["Y", 0.2341, 0.9201, 0.8933], ["Y", 0.5814, 0.1397, 0.6683], ["Y", 0.5319, 0.817, 0.6403], ["Y", 0.1809, 0.4755, 0.6941], ["O", 0.1276, 0.1216, 0.9755], ["O", 0.5114, 0.163, 0.8404], ["O", 0.0784, 0.4008, 0.5587], ["O", 0.5792, 0.4077, 0.5733], ["O", 0.4339, 0.2439, 0.5517], ["O", 0.4369, 0.7614, 0.6947], ["O", 0.1788, 0.0983, 0.6848], ["Y", 0.5492, 0.3269, 0.514], ["O", 0.3585, 0.4723, 0.5747], ["O", 0.5745, 0.3237, 0.6512], ["O", 0.0069, 0.0275, 0.498], ["Y", 0.8367, 0.2827, 0.8338], ["Y", 0.5737, 0.239, 0.8931], ["Y", 0.6645, 0.4021, 0.6997], ["O", 0.4205, 0.7959, 0.7834], ["O", 0.4597, 0.1937, 0.7188], ["Y", 0.5488, 0.5225, 0.9286], ["Y", 0.854, 0.0698, 0.6021], ["O", 0.2743, 0.7994, 0.8473], ["O", 0.6367, 0.7816, 0.7509], ["O", 0.849, 0.8163, 0.7923], ["Y", 0.6175, 0.4805, 0.8303], ["O", 0.9486, 0.97, 0.877], ["O", 0.2093, 0.2138, 0.5024], ["Y", 0.5138, 0.5713, 0.5611], ["O", 0.7038, 0.2318, 0.7127], ["Y", 0.4222, 0.7022, 0.848], ["O", 0.6959, 0.7499, 0.6513], ["Y", 0.0115, 0.0374, 0.6931], ["Y", 0.724, 0.3336, 0.6016], ["Y", 0.1301, 0.6463, 0.9169], ["O", 0.2393, 0.2669, 0.6027], ["O", 0.9472, 0.6563, 0.6225], ["O", 0.1711, 0.069, 0.8704], ["O", 0.3039, 0.7769, 0.5059], ["O", 0.3187, 0.5431, 0.7465], ["Y", 0.1834, 0.5977, 0.7863], ["O", 0.3185, 0.9502, 0.7267], ["Y", 0.9054, 0.5432, 0.7729], ["Y", 0.3923, 0.379, 0.7322], ["O", 0.978, 0.2726, 0.951], ["Y", 0.1124, 0.1918, 0.9126], ["O", 0.9707, 0.391, 0.806], ["O", 0.7524, 0.2144, 0.8897], ["O", 0.2092, 0.4983, 0.9405], ["Y", 0.276, 0.8219, 0.5653], ["O", 0.6242, 0.6382, 0.9752], ["O", 0.8921, 0.2405, 0.5781], ["O", 0.5796, 0.9551, 0.6819], ["Y", 0.9429, 0.8561, 0.9312], ["O", 0.6488, 0.5885, 0.8833], ["O", 0.4302, 0.1333, 0.6273], ["O", 0.6283, 0.3547, 0.9435], ["O", 0.0685, 0.9126, 0.7997], ["O", 0.0899, 0.1053, 0.5925], ["Y", 0.6883, 0.7446, 0.8135], ["O", 0.8391, 0.44, 0.7251], ["O", 0.7816, 0.9512, 0.9417], ["O", 0.9336, 0.1541, 0.6532], ["Y", 0.0534, 0.2761, 0.6119], ["Y", 0.7639, 0.8004, 0.707], ["O", 0.0828, 0.4925, 0.7481], ["O", 0.0053, 0.233, 0.8636], ["Y", 0.6366, 0.8563, 0.5337], ["Y", 0.5572, 0.2052, 0.7788], ["O", 0.0893, 0.8097, 0.895], ["Y", 0.8102, 0.7606, 0.6018], ["Y", 0.0072, 0.8007, 0.7479], ["O", 0.9783, 0.1859, 0.7356], ["O", 0.1145, 0.6308, 0.4861], ["Y", 0.4686, 0.0665, 0.5654], ["Y", 0.5244, 0.9821, 0.8389], ["O", 0.8544, 0.1087, 0.8176], ["Y", 0.9059, 0.3489, 0.5273], ["O", 0.2841, 0.9601, 0.954]]}, "structure_after_r2scan": {"lattice_angstrom": [[12.272, 0.0, 0.0], [0.0, 12.272, 0.0], [0.0, 0.0, 34.011]], "sites_fractional": [["Ga", 0.968, 0.9859, 0.4469], ["Ga", 0.2702, 0.2581, 0.4549], ["Ga", 0.0125, 0.5336, 0.4515], ["Ga", 0.225, 0.7125, 0.4654], ["Ga", 0.5281, 0.0339, 0.4582], ["Ga", 0.7118, 0.2393, 0.4512], ["Ga", 0.4578, 0.4768, 0.454], ["Ga", 0.7694, 0.7779, 0.4423], ["Sb", 0.1253, 0.3776, 0.4118], ["Sb", 0.375, 0.1192, 0.4095], ["Sb", 0.128, 0.8709, 0.4126], ["Sb", 0.3599, 0.625, 0.4108], ["Sb", 0.6112, 0.3818, 0.4056], ["Sb", 0.8623, 0.1335, 0.4071], ["Sb", 0.6201, 0.8899, 0.4063], ["Sb", 0.8756, 0.6282, 0.4024], ["Ga", 0.001, 0.254, 0.3631], ["Ga", 0.2475, 0.9952, 0.3634], ["Ga", 0.0065, 0.7559, 0.3614], ["Ga", 0.2468, 0.4976, 0.3621], ["Ga", 0.4962, 0.2463, 0.3616], ["Ga", 0.7491, 0.0024, 0.3597], ["Ga", 0.4968, 0.7498, 0.3637], ["Ga", 0.7471, 0.4977, 0.3607], ["Sb", 0.125, 0.125, 0.3157], ["Sb", 0.375, 0.375, 0.3157], ["Sb", 0.125, 0.625, 0.3157], ["Sb", 0.375, 0.875, 0.3157], ["Sb", 0.625, 0.125, 0.3157], ["Sb", 0.875, 0.375, 0.3157], ["Sb", 0.625, 0.625, 0.3157], ["Sb", 0.875, 0.875, 0.3157], ["Ga", 0.0, 0.0, 0.2706], ["Ga", 0.25, 0.25, 0.2706], ["Ga", 0.0, 0.5, 0.2706], ["Ga", 0.25, 0.75, 0.2706], ["Ga", 0.5, 0.0, 0.2706], ["Ga", 0.75, 0.25, 0.2706], ["Ga", 0.5, 0.5, 0.2706], ["Ga", 0.75, 0.75, 0.2706], ["Sb", 0.125, 0.375, 0.2255], ["Sb", 0.375, 0.125, 0.2255], ["Sb", 0.125, 0.875, 0.2255], ["Sb", 0.375, 0.625, 0.2255], ["Sb", 0.625, 0.375, 0.2255], ["Sb", 0.875, 0.125, 0.2255], ["Sb", 0.625, 0.875, 0.2255], ["Sb", 0.875, 0.625, 0.2255], ["Ga", 0.0, 0.25, 0.1804], ["Ga", 0.25, 0.0, 0.1804], ["Ga", 0.0, 0.75, 0.1804], ["Ga", 0.25, 0.5, 0.1804], ["Ga", 0.5, 0.25, 0.1804], ["Ga", 0.75, 0.0, 0.1804], ["Ga", 0.5, 0.75, 0.1804], ["Ga", 0.75, 0.5, 0.1804], ["Sb", 0.125, 0.125, 0.1353], ["Sb", 0.375, 0.375, 0.1353], ["Sb", 0.125, 0.625, 0.1353], ["Sb", 0.375, 0.875, 0.1353], ["Sb", 0.625, 0.125, 0.1353], ["Sb", 0.875, 0.375, 0.1353], ["Sb", 0.625, 0.625, 0.1353], ["Sb", 0.875, 0.875, 0.1353], ["Ga", 0.9993, 1.0, 0.0898], ["Ga", 0.2561, 0.2441, 0.0884], ["Ga", 0.0073, 0.4907, 0.089], ["Ga", 0.2581, 0.7446, 0.0894], ["Ga", 0.4957, 0.005, 0.0874], ["Ga", 0.7479, 0.252, 0.0874], ["Ga", 0.4989, 0.4997, 0.0872], ["Ga", 0.7502, 0.7495, 0.0926], ["Sb", 0.137, 0.3682, 0.0401], ["Sb", 0.3826, 0.1338, 0.0384], ["Sb", 0.1359, 0.878, 0.0485], ["Sb", 0.3742, 0.6208, 0.0372], ["Sb", 0.6233, 0.3778, 0.0396], ["Sb", 0.8713, 0.1197, 0.0413], ["Sb", 0.6319, 0.8721, 0.0451], ["Sb", 0.8688, 0.6174, 0.0496], ["Ga", 0.0264, 0.218, 0.9998], ["Ga", 0.226, 0.0201, 0.9993], ["Ga", 0.9929, 0.755, 0.0146], ["Ga", 0.2821, 0.4624, 0.9886], ["Ga", 0.5025, 0.2846, 0.9797], ["Ga", 0.7863, 0.9531, 0.9975], ["Ga", 0.5288, 0.7344, 0.9984], ["Ga", 0.7303, 0.5373, 0.9974], ["O", 0.3285, 0.4273, 0.6595], ["Y", 0.4486, 0.9934, 0.9399], ["O", 0.9151, 0.8873, 0.6267], ["O", 0.2161, 0.2925, 0.723], ["Y", 0.0272, 0.0538, 0.8279], ["Y", 0.2565, 0.8629, 0.7903], ["O", 0.7939, 0.4912, 0.9512], ["O", 0.7827, 0.3938, 0.6517], ["Y", 0.7688, 0.9626, 0.7801], ["Y", 0.2398, 0.0575, 0.6252], ["O", 0.5372, 0.5002, 0.5004], ["O", 0.5125, 0.8254, 0.9551], ["O", 0.7691, 0.56, 0.8181], ["O", 0.5489, 0.7836, 0.8606], ["Y", 0.4148, 0.3105, 0.6147], ["O", 0.9016, 0.6846, 0.5463], ["O", 0.3793, 0.9855, 0.8819], ["Y", 0.8614, 0.2472, 0.6954], ["O", 0.493, 0.3814, 0.8764], ["O", 0.7867, 0.9009, 0.5579], ["O", 0.9997, 0.5621, 0.8832], ["O", 0.884, 0.863, 0.4604], ["Y", 0.0587, 0.7674, 0.632], ["Y", 0.6454, 0.8118, 0.913], ["Y", 0.1368, 0.0458, 0.5326], ["O", 0.0162, 0.6975, 0.9649], ["Y", 0.9701, 0.7739, 0.8426], ["O", 0.5881, 0.168, 0.471], ["Y", 0.4594, 0.6233, 0.7458], ["O", 0.5292, 0.5972, 0.8058], ["O", 0.4726, 0.1692, 0.9453], ["Y", 0.9328, 0.8549, 0.5226], ["O", 0.3573, 0.0157, 0.7961], ["Y", 0.3083, 0.1495, 0.8347], ["Y", 0.0741, 0.2796, 0.7609], ["O", 0.9141, 0.8745, 0.9955], ["Y", 0.2814, 0.1081, 0.7361], ["O", 0.1725, 0.626, 0.6668], ["O", 0.6955, 0.1331, 0.6161], ["O", 0.183, 0.7323, 0.7532], ["O", 0.3797, 0.261, 0.7866], ["O", 0.0257, 0.3813, 0.6626], ["O", 0.0986, 0.8674, 0.5456], ["Y", 0.0468, 0.3947, 0.8622], ["O", 0.7, 0.9099, 0.8366], ["Y", 0.2853, 0.5711, 0.6186], ["O", 0.8047, 0.4454, 0.561], ["O", 0.5324, 0.8953, 0.5851], ["O", 0.7141, 0.734, 0.4897], ["O", 0.8804, 0.6475, 0.7214], ["O", 0.5922, 0.011, 0.775], ["O", 0.1602, 0.1461, 0.7907], ["O", 0.2022, 0.4914, 0.8446], ["Y", 0.0445, 0.5725, 0.544], ["O", 0.8226, 0.7454, 0.8914], ["O", 0.4008, 0.5824, 0.9006], ["Y", 0.8197, 0.5615, 0.891], ["O", 0.6554, 0.6703, 0.5634], ["O", 0.9266, 0.4966, 0.4949], ["Y", 0.3152, 0.4257, 0.8912], ["Y", 0.7678, 0.5822, 0.5204], ["O", 0.8664, 0.9132, 0.7251], ["O", 0.5331, 0.4581, 0.7341], ["O", 0.0678, 0.8384, 0.6925], ["O", 0.2107, 0.2804, 0.8826], ["O", 0.6658, 0.2999, 0.8094], ["O", 0.293, 0.9925, 0.5626], ["Y", 0.2522, 0.3249, 0.5435], ["Y", 0.4892, 0.8949, 0.7376], ["O", 0.4142, 0.6776, 0.6006], ["O", 0.2288, 0.8587, 0.6306], ["Y", 0.7765, 0.0188, 0.8797], ["O", 0.1563, 0.6578, 0.5832], ["O", 0.4043, 0.3979, 0.9636], ["O", 0.5958, 0.9912, 0.8998], ["O", 0.7354, 0.3043, 0.4996], ["Y", 0.9042, 0.5125, 0.6722], ["Y", 0.2478, 0.7887, 0.694], ["O", 0.0131, 0.6459, 0.7983], ["O", 0.8547, 0.3878, 0.8801], ["O", 0.5263, 0.9735, 0.5074], ["Y", 0.8077, 0.3157, 0.9352], ["O", 0.3738, 0.3592, 0.4782], ["Y", 0.2262, 0.9013, 0.8936], ["Y", 0.5688, 0.122, 0.6674], ["Y", 0.5206, 0.801, 0.6398], ["Y", 0.1738, 0.4551, 0.6932], ["O", 0.1244, 0.1164, 0.9774], ["O", 0.4993, 0.1434, 0.8406], ["O", 0.0726, 0.3882, 0.5557], ["O", 0.568, 0.3921, 0.5733], ["O", 0.4255, 0.2287, 0.5502], ["O", 0.4305, 0.7411, 0.6955], ["O", 0.1691, 0.0723, 0.6836], ["Y", 0.5415, 0.3142, 0.5131], ["O", 0.3486, 0.4567, 0.5733], ["O", 0.5637, 0.3067, 0.6509], ["O", 0.9872, 0.0233, 0.4992], ["Y", 0.8291, 0.2606, 0.8339], ["Y", 0.5662, 0.2198, 0.8929], ["Y", 0.6553, 0.3804, 0.6996], ["O", 0.4137, 0.7735, 0.7831], ["O", 0.4477, 0.1741, 0.7184], ["Y", 0.5433, 0.5028, 0.9293], ["Y", 0.85, 0.056, 0.6], ["O", 0.2707, 0.7816, 0.848], ["O", 0.6382, 0.7751, 0.7521], ["O", 0.8456, 0.797, 0.795], ["Y", 0.6101, 0.4605, 0.8308], ["O", 0.9427, 0.9512, 0.8779], ["O", 0.2044, 0.1994, 0.4997], ["Y", 0.5052, 0.5569, 0.5608], ["O", 0.6909, 0.2098, 0.7123], ["Y", 0.4163, 0.6819, 0.8479], ["O", 0.685, 0.7399, 0.6509], ["Y", 0.0003, 0.011, 0.6899], ["Y", 0.7154, 0.3173, 0.6008], ["Y", 0.1162, 0.6274, 0.9213], ["O", 0.2291, 0.2497, 0.6009], ["O", 0.9233, 0.6467, 0.6312], ["O", 0.1645, 0.0507, 0.8698], ["O", 0.3054, 0.7421, 0.508], ["O", 0.3094, 0.5201, 0.7455], ["Y", 0.1745, 0.5729, 0.7857], ["O", 0.3097, 0.9283, 0.7276], ["Y", 0.8972, 0.5195, 0.7735], ["Y", 0.3831, 0.3544, 0.7313], ["O", 0.9729, 0.2601, 0.9508], ["Y", 0.1032, 0.171, 0.913], ["O", 0.9646, 0.3672, 0.806], ["O", 0.7452, 0.1933, 0.89], ["O", 0.2081, 0.486, 0.942], ["Y", 0.2614, 0.8076, 0.5643], ["O", 0.6208, 0.6288, 0.9737], ["O", 0.8835, 0.2291, 0.5774], ["O", 0.5592, 0.9411, 0.6806], ["Y", 0.9343, 0.8393, 0.9318], ["O", 0.6422, 0.5664, 0.8833], ["O", 0.4191, 0.1182, 0.6257], ["O", 0.6215, 0.3334, 0.9443], ["O", 0.0646, 0.8891, 0.8012], ["O", 0.079, 0.0889, 0.5899], ["Y", 0.6826, 0.7251, 0.8143], ["O", 0.831, 0.4131, 0.7257], ["O", 0.7728, 0.9318, 0.942], ["O", 0.9279, 0.1363, 0.6513], ["Y", 0.0447, 0.2606, 0.6104], ["Y", 0.761, 0.7761, 0.7066], ["O", 0.0723, 0.4715, 0.7468], ["O", 0.9939, 0.2095, 0.8644], ["Y", 0.6288, 0.8427, 0.5337], ["Y", 0.5463, 0.1853, 0.7792], ["O", 0.0828, 0.7892, 0.8966], ["Y", 0.8024, 0.7492, 0.6027], ["Y", 0.9998, 0.7786, 0.7502], ["O", 0.9682, 0.1605, 0.7337], ["O", 0.1095, 0.619, 0.4825], ["Y", 0.4577, 0.0506, 0.5642], ["Y", 0.5151, 0.9623, 0.8392], ["O", 0.8449, 0.0854, 0.8174], ["Y", 0.8964, 0.337, 0.5265], ["O", 0.2738, 0.9509, 0.954]]}, "definitions": "The barrier for holes is the channel's valence edge less the insulator's, and that for electrons is the insulator's conduction edge less the channel's. By our own rule, the glass's valence edge passes over one filled level for every 20 anions, which in oxides usually puts it 0.2 to 0.7 eV under the highest, and with nitrogen can put it further. Its conduction edge passes over up to as many empty levels that are spread over fewer than ten atoms.", "run_times": ["r²SCAN and HSE06 on the channel's crystal in our DFT code (8 atoms): 64 s on 16 vCPUs (AMD EPYC).", "melt, quench and vibrations of the glass with PET-MAD, 6 runs (100 atoms): 794 to 1,457 s each on 4 vCPUs (AMD EPYC, Intel Xeon).", "r²SCAN relaxation of the glass in our DFT code, 6 runs (100 atoms): 71 to 793 s each on 16 vCPUs (AMD EPYC, Intel Xeon).", "levels of the glass in our DFT code, once with HSE06 and twice with dielectric-dependent PBE0, 6 runs (100 atoms): 268 to 374 s each on 16 vCPUs (AMD EPYC, Intel Xeon).", "melt and quench of the insulator on the channel with PET-MAD, 10 runs (250 atoms): 678 to 2,025 s each on 16 vCPUs (AMD EPYC, Intel Xeon).", "r²SCAN relaxation of the stack in our DFT code, 10 runs (250 atoms): 273 to 934 s each on 16 vCPUs (AMD EPYC, Intel Xeon)."]}